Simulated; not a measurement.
{"formula": "Y2AgZn4Al3", "space_group": "P-4m2", "property": "orbital make-up of the electronic states", "method": {"name": "r²SCAN, with Löwdin's projections of the states", "program": "our DFT code", "known_error": "In our tests on 61 crystals, our DFT code and VASP agreed within 0.05 eV on a centre and 1 point on a share nine times in ten, but another choice of orbitals often changes a share by 10 to 60% of itself, and typically moves a centre by 0.1 eV, or by 0.3 for an early metal's d and 0.7 for a metal's p."}, "notes": ["Our DFT code projects the states on free atoms' orbitals, made orthogonal by Löwdin's method, and our own script averages over energy, so counts and shares are approximate.", "A shell's centre is the mean energy of the middle 80% of its filled states, over all its element's atoms, and its marks are the means around their 10% and 90% points. Its count includes its share of the bonds, so a formally empty shell has one too.", "In our tests against measurement (in arXiv:1505.05245 and arXiv:2007.11150), r²SCAN put the d states of Zn and Cd 1.6 to 3.2 eV too high.", "Energies are from the Fermi level, and states are counted down to −12 eV, or −17 for Y 4d, Zn 3d and Al 3p. A shell may have gaps between its marks, so its centre is a mean and needn't be a level. Weight in a distant band can pull a mark far out, and the centre too.", "Densities of states are of both spins, and are converged to about 5%, except beside narrow peaks and in dips. Those at the Fermi level are averaged over about 0.1 eV, so beside a steep edge they take in its tail.", "The rest of the states lies in shells that aren't named, such as most elements' outer s, or in no orbital, as between the atoms. Most metals' empty p shells aren't projected on, so their neighbours' counts and shares take in part of that weight.", "The d shell of Y is wide enough to take in part of the neighbours' states, so its weight in the filled states and at the Fermi level can be too high."], "structure": {"cell": {"a": 4.169, "c": 10.695}, "sites": [["Y", "2g", 0, 0.5, 0.256], ["Ag", "1a", 0, 0, 0], ["Zn", "1c", 0.5, 0.5, 0.5], ["Zn", "1d", 0, 0, 0.5], ["Zn", "2g", 0, 0.5, 0.8589], ["Al", "1b", 0.5, 0.5, 0], ["Al", "2g", 0, 0.5, 0.6338]], "relaxed_in": "r²SCAN", "starting_structure": "a calculated one from the Alexandria database"}, "values": {"filled_shells": {"Y 4d": {"electrons_per_atom": 2.4, "centre_eV": -1.96, "lower_mark_eV": -6.1, "upper_mark_eV": -0.3}, "Ag 4d": {"electrons_per_atom": 9.8, "centre_eV": -5.18, "lower_mark_eV": -6.5, "upper_mark_eV": -4.1}, "Zn 3d": {"electrons_per_atom": 9.9, "centre_eV": -7.6, "lower_mark_eV": -8.0, "upper_mark_eV": -7.3}, "Al 3p": {"electrons_per_atom": 3.0, "centre_eV": -2.74, "lower_mark_eV": -6.8, "upper_mark_eV": -0.6}}, "states_at_the_fermi_level_per_eV_per_atom": 0.34, "mean_states_per_eV_per_atom_in_ranges_from_the_fermi_level": {"−1.5 to 0 eV": 0.46, "−0.3 to 0 eV": 0.41, "0 to 0.3 eV": 0.34, "0 to 1.5 eV": 0.25}, "shares_at_the_fermi_level_percent": {"Y 4d": 45, "Al 3p": 29, "Ag 4d": 2, "Zn 3d": 1, "the rest": 23}, "states_at_the_fermi_level_per_eV_per_atom_of_its_element": {"Y 4d": 0.77, "Ag 4d": 0.062, "Zn 3d": 0.011, "Al 3p": 0.33}}, "ground_state": {"method": "r²SCAN", "program": "our DFT code", "energy_above_hull_meV_per_atom": 56, "magnetic_order": "none"}, "notes_on_the_results": {"notes": ["Within 1.5 eV of the Fermi level the density of states, per eV and atom and averaged over about 0.1 eV, is highest (0.54) at −0.45 eV. It stays above half of that from −2.88 to +0.53 eV, which reaches beyond those 1.5 eV. Within 1.5 eV of the Fermi level it is lowest (0.11) at the upper end of that range."]}, "run_times": {"this_property": ["Our DFT code, r²SCAN single point with density of states (10 atoms, 324 k-points, 1,536-point k-mesh for the density of states): 24 s on 16 vCPUs (AMD EPYC)."]}}